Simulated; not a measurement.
{"title": "Ligand exchange on a hydrogen-ended face, on Si₀.₅Ge₀.₅(100)-(2×1), with one H on each dimer atom: AlMe₃ monomer binds at Si–H and loses Me as CH₄", "sort": "ligand exchange on a hydrogen-ended face", "process": "Steps of this sort occur in a precursor's half-cycle of atomic layer deposition. These molecules and this surface are one of many combinations that were calculated for comparison, and need not be a working process.", "equation": "Si–H* + AlMe₃ → Si–AlMe₂* + CH₄", "notation": "A star marks what is bound to the surface. Me is methyl. AlMe₃ arrives as a monomer. Such compounds can form dimers or chains, and the energies leave out what it takes to part those.", "surface": "Si₀.₅Ge₀.₅(100)-(2×1), with one H on each dimer atom", "molecules": ["AlMe₃, trimethylaluminium (TMA)", "CH₄, methane"], "series": [{"series": "on several surfaces: AlMe₃ monomer binds at X–H and loses Me as CH₄", "what_changes": "the surface", "here": "Si₀.₅Ge₀.₅(100)-(2×1), with one H on each dimer atom"}, {"series": "on Si₀.₅Ge₀.₅(100)-(2×1), with one H on each dimer atom: MMe₃ binds at Si–H and loses Me as CH₄", "what_changes": "the central atom M", "here": "Al (monomer)"}, {"series": "on Si₀.₅Ge₀.₅(100)-(2×1), with one H on each dimer atom: AlL₃ binds at Si–H and loses L as HL", "what_changes": "the ligand L", "here": "Me (monomer)"}, {"series": "on Si₀.₅Ge₀.₅(100)-(2×1), with one H on each dimer atom: a precursor of Al binds at Si–H and loses Me as CH₄", "what_changes": "the rest of the precursor", "here": "AlMe₃ monomer"}], "method": {"slab": "The slab was cut from the bulk crystal, with 7 atomic layers and an H-capped back. The lowest 2 layers and their H are held. The cell has r²SCAN+rVV10's own lattice constants. The alloy is one random arrangement, with each layer half Ge and every dimer Si–Ge, whereas Ge gathers at a real face. For this record DFT relaxed all but the 32 held atoms of the slab's 80 (Ge₂₈Si₂₈H₂₄), in a periodic cell of 11.07 by 11.07 Å at 90° (1.22 nm²) that is 27.5 Å high.", "dft": "Plane-wave PAW DFT in our DFT code, with a cutoff of 510 eV (around which the plane waves fade out), a 2×2 mesh of k-points shifted from Γ by 0.5 and 0.5 of a step, Gaussian smearing of 0.01 eV and a dipole correction. Each gas is one molecule in a box, at the same cutoff. Structures were converged on r²SCAN+rVV10's own forces, to 0.03 eV/Å unless a doubt says otherwise, by our optimiser, in which a learned potential only chooses the next point. Each energy is then a single point with a search for lower electronic states, magnetic ones included. The values in HSE06-D3(BJ), rev-vdW-DF2, RPBE and ωB97M-V are such single points on r²SCAN+rVV10's structures, and not those methods' own minima or saddles. RPBE has no dispersion term, so can put a state that dispersion binds, as it does a large adsorbed molecule, far too high.", "search": "Paths were searched with the potential PET-MAD (PET-MAD-S 1.6, learned from r²SCAN without spin), with D3(BJ) added. From 6 choices of reacting atoms it relaxed 224 poses with the bonds half made, tried to climb from 32 of them to saddles, and drove the bonds from 20 other starts, and found 20 paths, repeats included. The choices were of these sorts: at a SiH bonded to three Ge, with that group's own hydrogen; at a SiH bonded to two Ge and one Si, with that group's own hydrogen; at a SiH bonded to one Ge and two Si, with that group's own hydrogen. A second learned potential made 159 further searches for saddles and relaxed 200 poses of the adsorbed gas. 6 of the lowest paths were then tried in DFT. The record gives one that runs downhill from the gas if there is one, and otherwise the lowest, preferring those without side reactions. Each saddle has a negative curvature in DFT, and was followed down on both sides. A lower path, or another reaction altogether, may exist. Any barrier between the gas and the path's start wasn't searched for in DFT.", "clusters": "A value “on a cluster” is the slab's in ωB97M-V, plus the named method's less ωB97M-V's on C3H19AlGe3Si, which is cut from each structure around the reacting atoms, with H on its 8 cut bonds. A gas is its own cluster. Those runs are our DFT code's, all-electron and scalar-relativistic, with the functionals in x2c-TZVPPall with added diffuse functions, and with no counterpoise correction. CCSD(T) is on restricted Hartree–Fock orbitals, with a frozen core and frozen natural orbitals, in x2c-TZVPPall, and MP2 adds the step to x2c-QZVPPall with diffuse functions, without extrapolating. Whatever the cluster leaves out, such as most of a molecule's binding by dispersion, stays the hybrid's. As a test of the cut, the change from r²SCAN+rVV10 to ωB97M-V in the barrier differs by 0.01 eV between cluster and slab, or 1% of that value.", "zero_point_terms": "They are harmonic, from the vibrations of 19 atoms at and around the reacting bonds, with all the others held. Each is for r²SCAN+rVV10's own states, and needn't suit a method whose value is between others.", "warnings": "The optimiser's points go through the program's interface for dynamics, which can warn of a trajectory's energy whenever the search jumps to an unrelated structure. A real change of electronic state at a given structure shows against its single point, and is then listed as a doubt."}, "known_errors": ["This sort of step hasn't been checked against measurements. Where 17 of our saddles' energies from the gas were set against experiments, mostly for small molecules on silicon and metals, r²SCAN+rVV10 was off by 0.38 eV on average (70% of their mean size), and too low in 16. On the same structures the error was 0.30 eV (55%) in rev-vdW-DF2, 0.28 eV (51%) in RPBE.", "In 97 random steps of this kind, searched with one potential, a second search with twice the tries found a path more than 0.1 eV lower, or one with no barrier, in 16, where barriers averaged 0.9 eV. Three slower ones hadn't ended, and neither search can find a mechanism that wasn't among its routes.", "On our structures, mostly of non-metals, VASP's single points repeated 133 of r²SCAN+rVV10's barriers to 0.008 eV on average (1% of their mean size), and 159 reaction energies to 0.012 eV (1%). A finer k-mesh moved such values by under 0.01 eV on average (under 1%), and by 0.17 eV at most.", "Energies are electronic ones, extrapolated to no smearing, with no zero-point, thermal or entropy terms and no spin–orbit coupling. They hold for this slab and coverage, and the slab's size wasn't varied for this case."], "reacting_bonds": {"site_and_mechanism": "at a SiH bonded to three Ge, with that group's own hydrogen", "bonds_to_form": ["H77–C82", "Al81–Si53"], "bonds_to_break": ["Si53–H77", "Al81–C82"]}, "outcome": "One saddle was found on the path.", "values": [{"quantity": "barrier", "definition": "The energy of the saddle less that of the path's start.", "eV": {"r²SCAN+rVV10": 0.91, "CCSD(T) on a cluster": 1.23, "HSE06-D3(BJ)": 0.95, "rev-vdW-DF2": 0.89, "RPBE": 0.95, "ωB97M-V": 1.28}, "agreement": "The slab's 4 methods with dispersion span 0.39 eV, or 43% of r²SCAN+rVV10's value.", "zero_point_term_to_add_eV": {"r²SCAN+rVV10": -0.02}}, {"quantity": "saddle's energy from the gas", "definition": "The energy of the saddle less that of the reactants apart. It's negative where the saddle lies below the gas's level.", "eV": {"r²SCAN+rVV10": 0.4, "CCSD(T) on a cluster": 0.67, "HSE06-D3(BJ)": 0.31, "rev-vdW-DF2": 0.42, "RPBE": 1.19, "ωB97M-V": 0.71}, "agreement": "The slab's 4 methods with dispersion agree on the sign, and span 0.40 eV, or 100% of r²SCAN+rVV10's value. RPBE, without dispersion, has the same sign as r²SCAN+rVV10.", "zero_point_term_to_add_eV": {"r²SCAN+rVV10": 0.03}}, {"quantity": "reverse barrier", "definition": "The energy of the saddle less that of the path's end.", "eV": {"r²SCAN+rVV10": 1.31, "CCSD(T) on a cluster": 1.61, "HSE06-D3(BJ)": 1.4, "rev-vdW-DF2": 1.3, "RPBE": 1.42, "ωB97M-V": 1.58}, "agreement": "The slab's 4 methods with dispersion span 0.28 eV, or 21% of r²SCAN+rVV10's value.", "zero_point_term_to_add_eV": {"r²SCAN+rVV10": -0.12}}, {"quantity": "largest rise", "definition": "Each method's own largest rise from one state to a later one, between the reactants and the products, among the states that it calculated. In r²SCAN+rVV10 it's from the path's start to the saddle.", "eV": {"r²SCAN+rVV10": 0.91, "CCSD(T) on a cluster": 1.23, "HSE06-D3(BJ)": 0.95, "rev-vdW-DF2": 0.89, "RPBE": 1.19, "ωB97M-V": 1.28}, "agreement": "The slab's 4 methods with dispersion span 0.39 eV, or 43% of r²SCAN+rVV10's value.", "zero_point_term_to_add_eV": {"r²SCAN+rVV10": -0.02}}, {"quantity": "adsorption energy", "definition": "The energy of the path's start less that of the reactants apart. It's negative where the gas binds, before it reacts. Only places near the reacting sites were searched.", "eV": {"r²SCAN+rVV10": -0.52, "CCSD(T) on a cluster": -0.56, "HSE06-D3(BJ)": -0.64, "rev-vdW-DF2": -0.47, "RPBE": 0.24, "ωB97M-V": -0.57}, "agreement": "The slab's 4 methods with dispersion agree on the sign, and span 0.17 eV, or 33% of r²SCAN+rVV10's value. RPBE, without dispersion, has the opposite sign to r²SCAN+rVV10.", "zero_point_term_to_add_eV": {"r²SCAN+rVV10": 0.04}}, {"quantity": "reaction energy", "definition": "The energy of the products apart less that of the reactants apart. It's negative where the step releases energy. The surface after was relaxed from this path's end, and may not be in its lowest form.", "eV": {"r²SCAN+rVV10": -0.7, "CCSD(T) on a cluster": -0.73, "HSE06-D3(BJ)": -0.87, "rev-vdW-DF2": -0.73, "RPBE": -0.44, "ωB97M-V": -0.63}, "agreement": "The slab's 4 methods with dispersion agree on the sign, and span 0.24 eV, or 34% of r²SCAN+rVV10's value. RPBE, without dispersion, has the same sign as r²SCAN+rVV10.", "zero_point_term_to_add_eV": {"r²SCAN+rVV10": 0.09}}, {"quantity": "reaction energy before anything leaves", "definition": "The energy of the path's end less that of the reactants apart.", "eV": {"r²SCAN+rVV10": -0.91, "CCSD(T) on a cluster": -0.94, "HSE06-D3(BJ)": -1.09, "rev-vdW-DF2": -0.88, "RPBE": -0.23, "ωB97M-V": -0.87}, "agreement": "The slab's 4 methods with dispersion agree on the sign, and span 0.22 eV, or 24% of r²SCAN+rVV10's value. RPBE, without dispersion, has the same sign as r²SCAN+rVV10.", "zero_point_term_to_add_eV": {"r²SCAN+rVV10": 0.14}}, {"quantity": "desorption energy of what leaves", "definition": "The energy of the products apart less that of the path's end. It includes the surface's relaxation afterwards, and no barrier to it was searched for.", "eV": {"r²SCAN+rVV10": 0.21, "CCSD(T) on a cluster": 0.22, "HSE06-D3(BJ)": 0.23, "rev-vdW-DF2": 0.16, "RPBE": -0.22, "ωB97M-V": 0.25}, "agreement": "The slab's 4 methods with dispersion agree on the sign, and span 0.09 eV, or 43% of r²SCAN+rVV10's value. RPBE, without dispersion, has the opposite sign to r²SCAN+rVV10.", "zero_point_term_to_add_eV": {"r²SCAN+rVV10": -0.05}}], "rate_constants": {"about": "log₁₀ of rates in s⁻¹ over one saddle at one site, by harmonic transition-state theory. Each takes its method's energies, and r²SCAN+rVV10's quantum vibrations of the atoms that the zero-point terms cover, with those under 50 cm⁻¹ raised to that. The spread is that of the methods with dispersion. It isn't the whole error, since tunnelling, other paths, anharmonic motion and the other atoms' entropy are left out. None is given where a barrier is too low for the theory, or from a molecule that the method binds by under 3kT. They haven't been checked against measurements, and aren't rates of growth or etching.", "tables": [{"of": "From the gas over the saddle. It's for a free site and an ideal gas at 1 Torr, and holds while adsorbed molecules mostly desorb again. None is given where they would mostly fill the site.", "rates": [{"celsius": 100, "log10_per_second": {"r²SCAN+rVV10": -5.8, "CCSD(T) on a cluster": -9.5, "HSE06-D3(BJ)": -4.6, "rev-vdW-DF2": -6.1, "RPBE": -16.5, "ωB97M-V": -10.0}, "spread_in_decades": 5.4}, {"celsius": 200, "log10_per_second": {"r²SCAN+rVV10": -4.5, "CCSD(T) on a cluster": -7.4, "HSE06-D3(BJ)": -3.6, "rev-vdW-DF2": -4.7, "RPBE": -12.9, "ωB97M-V": -7.8}, "spread_in_decades": 4.2}, {"celsius": 300, "log10_per_second": {"r²SCAN+rVV10": -3.6, "CCSD(T) on a cluster": -6.0, "HSE06-D3(BJ)": -2.8, "rev-vdW-DF2": -3.8, "RPBE": -10.6, "ωB97M-V": -6.3}, "spread_in_decades": 3.5}, {"celsius": 400, "log10_per_second": {"r²SCAN+rVV10": -3.0, "CCSD(T) on a cluster": -5.0, "HSE06-D3(BJ)": -2.3, "rev-vdW-DF2": -3.1, "RPBE": -8.9, "ωB97M-V": -5.3}, "spread_in_decades": 3.0}]}, {"of": "From the path's start over the saddle. The molecule can desorb instead, so this doesn't rank gases by how readily they react.", "rates": [{"celsius": 100, "log10_per_second": {"r²SCAN+rVV10": 0.3, "CCSD(T) on a cluster": -4.0, "HSE06-D3(BJ)": -0.1, "rev-vdW-DF2": 0.6, "RPBE": null, "ωB97M-V": -4.6}, "spread_in_decades": 5.2}, {"celsius": 200, "log10_per_second": {"r²SCAN+rVV10": 2.9, "CCSD(T) on a cluster": -0.5, "HSE06-D3(BJ)": 2.5, "rev-vdW-DF2": 3.1, "RPBE": null, "ωB97M-V": -1.0}, "spread_in_decades": 4.1}, {"celsius": 300, "log10_per_second": {"r²SCAN+rVV10": 4.6, "CCSD(T) on a cluster": 1.8, "HSE06-D3(BJ)": 4.3, "rev-vdW-DF2": 4.8, "RPBE": null, "ωB97M-V": 1.4}, "spread_in_decades": 3.4}, {"celsius": 400, "log10_per_second": {"r²SCAN+rVV10": 5.8, "CCSD(T) on a cluster": 3.4, "HSE06-D3(BJ)": 5.5, "rev-vdW-DF2": 5.9, "RPBE": null, "ωB97M-V": 3.0}, "spread_in_decades": 2.9}]}, {"of": "Backwards from the path's end over the saddle. The molecule can desorb instead, so this doesn't rank gases by how readily they react.", "rates": [{"celsius": 100, "log10_per_second": {"r²SCAN+rVV10": -4.5, "CCSD(T) on a cluster": -8.6, "HSE06-D3(BJ)": -5.7, "rev-vdW-DF2": -4.4, "RPBE": null, "ωB97M-V": -8.2}, "spread_in_decades": 4.2}, {"celsius": 200, "log10_per_second": {"r²SCAN+rVV10": -1.1, "CCSD(T) on a cluster": -4.3, "HSE06-D3(BJ)": -2.1, "rev-vdW-DF2": null, "RPBE": null, "ωB97M-V": -4.0}}, {"celsius": 300, "log10_per_second": {"r²SCAN+rVV10": 1.1, "CCSD(T) on a cluster": -1.6, "HSE06-D3(BJ)": 0.2, "rev-vdW-DF2": null, "RPBE": null, "ωB97M-V": -1.3}}, {"celsius": 400, "log10_per_second": {"r²SCAN+rVV10": null, "CCSD(T) on a cluster": null, "HSE06-D3(BJ)": 1.9, "rev-vdW-DF2": null, "RPBE": null, "ωB97M-V": 0.6}}]}]}, "notes": ["A separate search over sites and conformers found no product of this equation alone that lies more than 0.05 eV below this path's."], "states": {"about": "All of these are r²SCAN+rVV10's, unless a key names another method. An atom's number is its place in the cell, and a bonded neighbour is any atom within about 1.3 times the sum of the covalent radii, which at a saddle can be a mere contact. Energies count from the surface before the step, with any arriving gas far away. An imaginary wavenumber is from DFT's curvature along a direction that the optimiser's model gave, so its size is a lower limit. Stiff vibrations are the harmonic ones above 1300 cm⁻¹, of the atoms around the reacting bonds alone. Bader's charges are left out where their basins were doubtful, and on a slab with covalent bonds between like atoms, where their signs can mislead. Löwdin's are on another scale, and are too positive by the electrons that their orbitals miss, as their mean shows. A slab's gap and edges are those of the whole thin slab at its k-points, surface states and underside included, so they aren't the material's own. Those points omit Γ, so they can overstate even the slab's gap, and serve only to compare states. Where a molecule has no bound empty level, its LUMO is a state of its box. The dipole is the whole cell's, and is positive where its positive end is on top.", "in_order": [{"state": "the surface before the step", "is": "a minimum", "lengths_Å": {"Si53–H77": 1.49}, "stiff_vibrations_per_cm": [2062, 2160], "bonded_neighbours_Å": {"Si53": "H77 1.49, Ge46 2.38, Ge45 2.39, Ge50 2.44", "H77": "Si53 1.49"}, "loewdin_charges_e": {"Si53": 0.23, "H77": -0.05, "mean of all atoms": 0.03}, "gap_eV": {"r²SCAN+rVV10": 1.68, "HSE06-D3(BJ)": 2.07}, "band_edges_from_the_vacuum_eV": {"r²SCAN+rVV10": {"highest_filled": -5.06, "lowest_empty": -3.38}, "HSE06-D3(BJ)": {"highest_filled": -5.27, "lowest_empty": -3.2}}, "dipole_e_Å": 0.01}, {"state": "the arriving gas", "is": "a molecule of AlC₃H₉", "lengths_Å": {"Al81–C82": 1.95}, "bonded_neighbours_Å": {"Al81": "C82 1.95, C86 1.95, C90 1.95", "C82": "H85 1.09, H84 1.09, H83 1.10, Al81 1.95"}, "loewdin_charges_e": {"Al81": 1.21, "C82": -0.89, "mean of all atoms": 0.03}, "homo_lumo_gap_eV": {"r²SCAN+rVV10": 5.74, "HSE06-D3(BJ)": 6.39}}, {"state": "the path's start", "is": "a minimum", "energy_eV": -0.52, "lengths_Å": {"H77–C82": 2.74, "Al81–Si53": 3.33, "Si53–H77": 1.51, "Al81–C82": 1.96}, "bonded_neighbours_Å": {"Si53": "H77 1.51, Ge46 2.38, Ge45 2.39, Ge50 2.44", "H77": "Si53 1.51, Al81 2.01", "Al81": "C82 1.96, C90 1.96, C86 1.97, H77 2.01", "C82": "H83 1.09, H85 1.09, H84 1.10, Al81 1.96"}, "loewdin_charges_e": {"Si53": 0.28, "H77": -0.1, "Al81": 1.08, "C82": -0.87, "mean of all atoms": 0.03}, "gap_eV": {"r²SCAN+rVV10": 1.67, "HSE06-D3(BJ)": 2.07}, "dipole_e_Å": -0.14, "other_bonds_since_the_reactants": "H77–Al81 formed"}, {"state": "the saddle", "is": "a saddle", "energy_eV": 0.4, "lengths_Å": {"H77–C82": 1.54, "Al81–Si53": 2.66, "Si53–H77": 1.86, "Al81–C82": 2.12}, "angles_deg": {"Si53–H77–C82": 178, "Al81–C82–H77": 53, "H77–Si53–Al81": 39, "C82–Al81–Si53": 90}, "imaginary_wavenumber_per_cm": 1110, "bonded_neighbours_Å": {"Si53": "H77 1.86, Ge46 2.40, Ge45 2.41, Ge50 2.45, Al81 2.66", "H77": "Al81 1.70, Si53 1.86", "Al81": "H77 1.70, C90 1.95, C86 1.95, C82 2.12, Si53 2.66", "C82": "H83 1.09, H85 1.09, H84 1.10, Al81 2.12"}, "loewdin_charges_e": {"Si53": 0.01, "H77": 0.12, "Al81": 1.01, "C82": -0.76, "mean of all atoms": 0.03}, "gap_eV": {"r²SCAN+rVV10": 1.68, "HSE06-D3(BJ)": 2.07}, "dipole_e_Å": 0.19}, {"state": "the path's end", "is": "a minimum", "energy_eV": -0.91, "lengths_Å": {"H77–C82": 1.1, "Al81–Si53": 2.46, "Si53–H77": 3.2, "Al81–C82": 2.89}, "bonded_neighbours_Å": {"Si53": "Ge46 2.39, Ge45 2.41, Ge50 2.46, Al81 2.46", "H77": "C82 1.10", "Al81": "C90 1.95, C86 1.95, Si53 2.46", "C82": "H83 1.09, H85 1.09, H84 1.09, H77 1.10"}, "loewdin_charges_e": {"Si53": -0.06, "H77": 0.18, "Al81": 0.92, "C82": -0.62, "mean of all atoms": 0.03}, "gap_eV": {"r²SCAN+rVV10": 1.67, "HSE06-D3(BJ)": 2.06}, "dipole_e_Å": 0.21}, {"state": "the surface after the step", "is": "a minimum", "lengths_Å": {"Al81–Si53": 2.45}, "bonded_neighbours_Å": {"Si53": "Ge46 2.39, Ge45 2.41, Ge50 2.46, Al81 2.45", "Al81": "C90 1.95, C86 1.95, Si53 2.45"}, "loewdin_charges_e": {"Si53": -0.06, "Al81": 0.95, "mean of all atoms": 0.03}, "gap_eV": {"r²SCAN+rVV10": 1.67, "HSE06-D3(BJ)": 2.06}, "band_edges_from_the_vacuum_eV": {"r²SCAN+rVV10": {"highest_filled": -4.82, "lowest_empty": -3.15}, "HSE06-D3(BJ)": {"highest_filled": -5.03, "lowest_empty": -2.97}}, "dipole_e_Å": 0.17}, {"state": "the leaving gas", "is": "a molecule of CH₄", "lengths_Å": {"H77–C82": 1.09}, "bonded_neighbours_Å": {"H77": "C82 1.09", "C82": "H84 1.09, H83 1.09, H85 1.09, H77 1.09"}, "loewdin_charges_e": {"H77": 0.21, "C82": -0.65, "mean of all atoms": 0.04}, "homo_lumo_gap_eV": {"r²SCAN+rVV10": 9.74, "HSE06-D3(BJ)": 10.18}}]}, "structures": {"about": "Positions in Å of the reacting groups and the atoms that hold them, with the vacuum along +z. The slab is periodic in its plane, so two bonded atoms may be printed a cell apart. The minima and saddles are r²SCAN+rVV10's.", "the path's start": "Ge45 9.62 4.22 13.82; Ge46 12.38 7.00 13.94; Ge50 8.78 7.79 15.12; Si53 10.50 6.06 15.07; H77 10.78 5.55 16.47; Al81 11.89 5.92 18.10; C82 10.98 4.41 18.96; H83 9.90 4.56 19.04; H84 11.36 4.27 19.97; H85 11.15 3.47 18.43; C86 13.72 5.63 17.40; H87 14.15 4.70 17.79; H88 14.40 6.44 17.67; H89 13.75 5.56 16.31; C90 11.24 7.76 18.37; H91 11.27 8.37 17.46; H92 10.21 7.78 18.74; H93 11.86 8.29 19.10", "the saddle": "Ge45 9.65 4.25 13.86; Ge46 12.34 6.98 13.92; Ge50 8.80 7.77 15.12; Si53 10.53 6.05 15.20; H77 10.56 5.11 16.80; Al81 11.73 6.07 17.58; C82 10.60 4.37 18.16; H83 9.53 4.45 18.32; H84 11.08 4.42 19.15; H85 10.84 3.40 17.73; C86 13.60 5.55 17.39; H87 13.84 4.66 17.98; H88 14.26 6.36 17.72; H89 13.88 5.33 16.35; C90 11.03 7.68 18.43; H91 11.18 8.58 17.84; H92 9.96 7.60 18.64; H93 11.54 7.84 19.39", "the path's end": "Ge45 9.64 4.25 13.87; Ge46 12.32 6.97 13.90; Ge50 8.82 7.76 15.12; Si53 10.56 6.03 15.22; H77 10.94 3.35 16.92; Al81 11.42 5.62 17.49; C82 11.05 2.78 17.85; H83 10.07 2.68 18.31; H84 11.75 3.24 18.54; H85 11.43 1.80 17.56; C86 13.37 5.53 17.65; H87 13.70 4.79 18.39; H88 13.75 6.50 17.98; H89 13.87 5.30 16.71; C90 10.23 5.88 19.01; H91 10.03 6.94 19.16; H92 9.26 5.40 18.85; H93 10.64 5.49 19.94"}, "run_times": ["search for the step's paths with the learned potential PET-MAD and D3(BJ) (93 atoms): 2,234 s on 16 vCPUs (Intel Xeon).", "first guesses at the step's saddles with the learned potential PET-MAD and D3(BJ) (93 atoms): 326 s on 16 vCPUs (AMD EPYC).", "searches for saddles and their ends with a learned potential, and not DFT, 3 runs (93 atoms): 7 to 37 s each on one shared H100.", "turning groups about their bonds, with no energies: 3 s on 4 vCPUs (AMD EPYC).", "relaxations with a learned potential, and not DFT, 2 runs (88 to 93 atoms): 14 to 17 s each on one shared H100.", "checks of the proposed structures with the learned potential PET-MAD and D3(BJ), 2 runs (93 atoms): 28 to 123 s each on 8 vCPUs (AMD EPYC, Intel Xeon).", "r²SCAN+rVV10 relaxation in our DFT code, with the learned potential PET-MAD choosing the steps, 10 runs (80 to 93 atoms): 61 to 265 s each on 16 vCPUs (AMD EPYC, Intel Xeon).", "r²SCAN+rVV10 single point in our DFT code, with a search for lower electronic states, 13 runs (80 to 93 atoms): 85 to 339 s each on 16 vCPUs (AMD EPYC, Intel Xeon).", "r²SCAN+rVV10 relaxation of a molecule in our DFT code, with the learned potential PET-MAD choosing the steps, 3 runs (5 to 13 atoms): 20 to 36 s each on 8 vCPUs (AMD EPYC, Intel Xeon).", "r²SCAN+rVV10 single point of a molecule in our DFT code, with a search for lower electronic states, 3 runs (5 to 13 atoms): 33 to 51 s each on 8 vCPUs (AMD EPYC, Intel Xeon).", "r²SCAN+rVV10 search for saddles and their ends in our DFT code, with the learned potential PET-MAD choosing the steps (93 atoms): 1,998 s on 16 vCPUs (Intel Xeon).", "search for the lowest product with the learned potential PET-MAD and D3(BJ) (93 atoms): 366 s on 16 vCPUs (AMD EPYC).", "rev-vdW-DF2 single point of a molecule in our DFT code, with a search for lower electronic states, 2 runs (5 to 13 atoms): 14 to 16 s each on 8 vCPUs (AMD EPYC, Intel Xeon).", "RPBE single point of a molecule in our DFT code, with a search for lower electronic states, 2 runs (5 to 13 atoms): 7 to 9 s each on 8 vCPUs (AMD EPYC, Intel Xeon).", "HSE06-D3(BJ) single point of a molecule in our DFT code, with a search for lower electronic states, 2 runs (5 to 13 atoms): 14 to 20 s each on 8 vCPUs (AMD EPYC, Intel Xeon).", "ωB97M-V single point of a molecule in our DFT code, with a search for lower electronic states, 2 runs (5 to 13 atoms): 58 to 96 s each on 8 vCPUs (AMD EPYC, Intel Xeon).", "rev-vdW-DF2 single point in our DFT code, with a search for lower electronic states (80 atoms): 52 s on 16 vCPUs (AMD EPYC).", "RPBE single point in our DFT code, with a search for lower electronic states (80 atoms): 60 s on 16 vCPUs (AMD EPYC).", "HSE06-D3(BJ) single point in our DFT code, with a search for lower electronic states (80 atoms): 22 s on one H200.", "ωB97M-V single point in our DFT code, with a search for lower electronic states (80 atoms): 41 s on one H200.", "rev-vdW-DF2 single points on 4 structures in our DFT code, with a search for lower electronic states (93 atoms): 800 s on 16 vCPUs (Intel Xeon).", "RPBE single points on 4 structures in our DFT code, with a search for lower electronic states (93 atoms): 328 s on 16 vCPUs (Intel Xeon).", "HSE06-D3(BJ) single points on 4 structures in our DFT code, with a search for lower electronic states (93 atoms): 1,931 s on 16 vCPUs (AMD EPYC).", "ωB97M-V single points on 4 structures in our DFT code, with a search for lower electronic states (93 atoms): 16,847 s on 16 vCPUs (Intel Xeon).", "r²SCAN+rVV10 force constants by finite differences in our DFT code, 5 runs (80 to 93 atoms): 493 to 2,894 s each on 16 vCPUs (AMD EPYC, Intel Xeon).", "r²SCAN+rVV10 force constants by finite differences in our DFT code, 2 runs (5 to 13 atoms): 76 to 259 s each on 8 vCPUs (AMD EPYC, Intel Xeon).", "single points of a molecule or a capped cluster in HSE06-D3(BJ), ωB97M-V, r²SCAN+rVV10, in a triple-zeta basis, in our DFT code, 7 runs (5 to 27 atoms): 3 to 37 s each on 8 vCPUs (AMD EPYC, AMD EPYC 9755).", "CCSD(T) of a molecule or a capped cluster in a triple-zeta basis, with MP2 in a quadruple-zeta one, in our DFT code, 2 runs (14 to 22 atoms): 35 to 257 s each on 16 vCPUs (AMD EPYC, Intel Xeon).", "CCSD(T) of a molecule or a capped cluster in a triple-zeta basis, with MP2 in a quadruple-zeta one, in our DFT code, 2 runs (5 to 13 atoms): 3 to 42 s each on 8 vCPUs (AMD EPYC, AMD EPYC 9755).", "CCSD(T) of a molecule or a capped cluster in a triple-zeta basis, with MP2 in a quadruple-zeta one, in our DFT code, 3 runs (27 atoms): 106 to 598 s each on 32 vCPUs (AMD EPYC, Intel Xeon)."]}